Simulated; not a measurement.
{"property": "formation energy and charge levels of a defect in a 2D semiconductor or insulator", "host": "monolayer GeSe (puckered)", "formula": "GeSe", "defect": "B on a site of Se", "symbol": "B_Se", "series": ["Atoms on a site of Se, in monolayer GeSe, with what is put in changing", "Monolayers with B on the site of an anion, with the host changing"], "method": "Plane-wave PAW DFT in our DFT code, on a free-standing monolayer that repeats only in its plane, with no symmetry and no vibrations. r²SCAN+rVV10 made 86 rough relaxations in a cell of 48 sites at one k-point, from different sites, remade bonds, random moves and net spins, and from the lowest neutral shapes among 120 relaxations in a learned potential. The search had no starts from the learned potential PET-MAD. In 3,051 other cases its starts gave a neutral form over 0.1 eV (4% of a typical gap) below the other first starts' in 1.0%, and such a form of another defect in 2.4%. That test covered only neutral states. r²SCAN+rVV10 relaxed the lowest few at each charge in the main cell of 100 sites at Γ, and HSE06, which has no dispersion here, relaxed the lowest few of those, and each charge's shape at the next. r²SCAN+rVV10 also tried HSE06's lowest. rev-vdW-DF2 relaxed only r²SCAN+rVV10's lowest, or failing that HSE06's. Each of these three functionals has its own lattice, which is held. Forces were brought under 0.025 eV/Å. The charges from −2 to +2 were tried. The screened hybrid is a single point on HSE06's structure. It is r²SCAN with a share of exact exchange that follows the sheet's calculated screening, from 8% at short range to 100% at long range. Spin–orbit coupling is only in the values that name it, which are single points with any moment along the normal. Each listed charge's lowest state in the main cell was tested by our DFT code's search for lower electronic states. A charged cell is corrected to a lone defect by our own form of the dielectric-slab correction (after Komsa and others, Phys. Rev. X 4, 031044), with r²SCAN+rVV10's static polarisabilities and the far atoms' potentials.", "lab_check_and_known_error": "This kind missed its lab check for levels, sites and ionisation energies, and passed it for the type of doping. The levels were measured by tunnelling in Mo and W dichalcogenides on substrates, while these sheets are free, and are themselves uncertain by 0.1 to 0.35 eV. With spin–orbit shifts added, HSE06's one-electron levels missed 21 measured depths by 0.30 eV on average (14% of the gap, against a mark of 10%), mostly by being shallower, and ordered 87% of clearly different pairs rightly. Its charge transition levels missed 12 by 0.29 eV (15%), the screened hybrid's by 0.27 (14%), and both ordered only 55% rightly. HSE06 had the measured type of doping in 24 of 26 cases, and the site, shape or spin in 10 of 14, some of them measured on thicker crystals, and two hosts' ionisation energies missed by 3% on average. Before doubtful measurements were set aside those were 25 of 29, 10 of 15 and, for three hosts, 6%. No formation energy was checked against a measurement. In r²SCAN+rVV10, and mostly in Mo and W dichalcogenides, a cell about twice as large moved formation energies and levels by 0.02 eV on average (under 1% of the mean energy or gap), though a shallow carrier's can move by 0.2. In that functional VASP repeated 49 formation energies to 0.02 eV on average (0.7% of their mean size), and 99 levels to under 0.01 eV (0.3% of the gap). In 59 cases from across this kind, a search with three times the starts found an HSE06 state that was over 0.1 eV lower (4% of a typical gap) at 10 of 195 charges, by up to 0.85 eV, though at none in a Mo or W dichalcogenide.", "definitions": "A defect counts as named while its guests stay near their sites and no other atom leaves its own by most of a bond. Other defects of the same atoms, such as swaps, weren't searched in full. Charge transition levels are thermodynamic, between the lowest shapes and spins found at each charge, and include the weakly screened energy of charging a sheet in vacuum. Of the band gaps, only the screened hybrid's and G₀W₀'s have that energy too, so a level just beyond another method's edge (a negative depth) can be inside a free sheet's gap. The screened hybrid's depths can be a few tenths of an eV too large, as its gap is mostly wider than G₀W₀'s and lacks spin–orbit coupling. A substrate or a dielectric would narrow the gap, and make donors and acceptors shallower. A carrier spreads over the cell if its mean weight on the outer half of the atoms is over 60% of that on all. A charge that is only such a carrier isn't counted, and a method that doesn't hold a charge has no value for its levels. A defect that is positive at mid-gap acts as a donor, and one that is negative as an acceptor, while a neutral one may still be a deep trap. There two charges are given where a level lies within 0.1 eV, and a neutral defect's spread carrier counts as given up. The screening length is 2π times the in-plane polarisability. One-electron levels are Kohn–Sham eigenvalues above that method's valence band, aligned by the far atoms with no charge correction. They're among the ten bands on either side of the last filled one, less those that spread over the cell. Without spin or spin–orbit coupling each holds two electrons. HSE06's solid reservoirs have r²SCAN+rVV10's cells, which are scaled to its own minimum unless they hold layers, chains or molecules. In a limit that is rich in one of the host's elements, the monolayer sets the other's, and no further compound is considered. A method in which the monolayer is unstable against its elements has no such limits. Heights count from the bent sheet, and nearest atoms are in Å from the defect's middle, with z along the normal. Moments are Hirshfeld's. A small v is a vacancy.", "notes": ["In HSE06 and r²SCAN+rVV10 neutral B_Se is metastable, since the same atoms are lower as another defect, which is described at the end. No barrier between them was calculated, and no other neutral value is of that form.", "B_Se(+1) bends or strains the whole cell, so its energy depends on the cell's size.", "In HSE06 the level to the charge +2 lies well inside the valence band, and isn't listed.", "In the screened hybrid the charge -2 isn't listed as stable, since it's the lowest only at Fermi levels where the perfect sheet itself traps carriers, or within 0.05 eV of those."], "host_values": {"lattice_constants_Å": {"HSE06": [3.798, 4.605], "r²SCAN+rVV10": [3.765, 4.633], "rev-vdW-DF2": [3.96, 4.285]}, "bonds_in_HSE06_Å": {"Ge–Se": [2.52, 2.57]}, "band_gap_eV": {"HSE06": 1.91, "screened hybrid": 2.65, "r²SCAN+rVV10": 1.61, "rev-vdW-DF2": 1.19, "r²SCAN+rVV10 with spin–orbit coupling": 1.57, "G₀W₀ from r²SCAN, on HSE06's structure": 2.65}, "valence_band_from_the_vacuum_eV": {"HSE06": -5.12, "screened hybrid": -5.51, "r²SCAN+rVV10": -4.99, "rev-vdW-DF2": -4.71, "r²SCAN+rVV10 with spin–orbit coupling": -4.97}, "static_screening_length_in_r²SCAN+rVV10_Å": 46.0, "carriers_trapped_by_the_perfect_sheet": {"about": "In the same cells and methods, the sheet with no defect was searched for a pair of holes or of electrons that traps itself, from joined atoms and broken bonds, and in HSE06 for a single carrier, from a few distortions. A positive depth means that they are lower trapped than in the band, and a negative one that the state is metastable. No barrier to trapping was calculated, and none of this was checked against a measurement.", "states": [{"carriers": "an electron", "structure_in_HSE06": "No bond is made or broken. The largest moment is 0.23 μB, on Ge.", "transition": "(0/-1)", "below_the_conduction_band_eV": {"HSE06": -0.34, "screened hybrid": 0.04}}, {"carriers": "two electrons", "structure_in_HSE06": "Of the host's atoms, these have drawn together: Ge–Ge from 3.94 to 2.61 Å, Ge–Se from 3.45 to 2.61 Å and Ge–Se from 3.45 to 2.74 Å. Of the host's atoms, these have drawn apart: Ge–Se from 2.57 to 3.12 Å, Ge–Se from 2.57 to 3.16 Å and Ge–Se from 2.57 to 3.47 Å. The sheet bends by 0.3 Å across the cell.", "transition": "(0/-2)", "below_the_conduction_band_eV": {"HSE06": -0.17, "screened hybrid": 0.22, "r²SCAN+rVV10": -0.33}}]}, "formation_energy_eV_per_formula_unit": {"HSE06": -0.36, "r²SCAN+rVV10": -0.17, "rev-vdW-DF2": -0.29}}, "formation_energy_when_neutral_eV": {"caution": "Some of these results are doubtful; see the notes after them.", "from α-B and solid Se (P3_121)": {"HSE06": 3.32, "r²SCAN+rVV10": 3.24, "rev-vdW-DF2": 3.71}, "on the two limits": "They are lower bounds, since a guest's own compounds with the host's elements may form first, which can raise them by several eV.", "Ge-rich, with B from α-B": {"HSE06": 2.96, "r²SCAN+rVV10": 3.07, "rev-vdW-DF2": 3.42}, "Se-rich, with B from α-B": {"HSE06": 3.32, "r²SCAN+rVV10": 3.24, "rev-vdW-DF2": 3.71}, "notes_on_the_results": {"caution": ["At the charge 0 the same atoms were 0.2 eV lower as another defect, in HSE06, which isn't counted. The defect bends or strains the whole cell, so its energies depend on the cell's size, and a substrate would change them."]}}, "charge_with_the_Fermi_level_at_mid_gap": {"HSE06": "0 or -1", "screened hybrid": "-1", "r²SCAN+rVV10": "0 or -1", "rev-vdW-DF2": "-1"}, "charges_stable_within_the_gap": {"HSE06": [1, 0, -1], "screened hybrid": [1, 0, -1]}, "charge_transition_levels": [{"transition": "(+1/0)", "caution": "Some of these results are doubtful; see the notes after them.", "from_the_vacuum_eV": {"HSE06": -4.74, "screened hybrid": -4.94, "r²SCAN+rVV10": -5.02, "rev-vdW-DF2": -4.75, "r²SCAN+rVV10 with spin–orbit coupling": -5.01}, "above_the_valence_band_eV": {"HSE06": 0.37, "screened hybrid": 0.58, "r²SCAN+rVV10": -0.03, "rev-vdW-DF2": -0.04, "r²SCAN+rVV10 with spin–orbit coupling": -0.04}, "below_the_conduction_band_eV": {"HSE06": 1.53, "screened hybrid": 2.08, "r²SCAN+rVV10": 1.64, "rev-vdW-DF2": 1.23, "r²SCAN+rVV10 with spin–orbit coupling": 1.61}, "notes_on_the_results": {"caution": ["At the charge 0 the same atoms were 0.2 eV lower as another defect, in HSE06, which isn't counted."]}}, {"transition": "(0/-1)", "caution": "Some of these results are doubtful; see the notes after them.", "from_the_vacuum_eV": {"HSE06": -4.25, "screened hybrid": -4.3, "r²SCAN+rVV10": -4.27, "rev-vdW-DF2": -4.25, "r²SCAN+rVV10 with spin–orbit coupling": -4.27}, "above_the_valence_band_eV": {"HSE06": 0.87, "screened hybrid": 1.21, "r²SCAN+rVV10": 0.71, "rev-vdW-DF2": 0.46, "r²SCAN+rVV10 with spin–orbit coupling": 0.7}, "below_the_conduction_band_eV": {"HSE06": 1.04, "screened hybrid": 1.44, "r²SCAN+rVV10": 0.89, "rev-vdW-DF2": 0.73, "r²SCAN+rVV10 with spin–orbit coupling": 0.87}, "notes_on_the_results": {"caution": ["At the charge 0 the same atoms were 0.2 eV lower as another defect, in HSE06, which isn't counted."]}}, {"transition": "(-1/-2)", "from_the_vacuum_eV": {"HSE06": -2.77, "screened hybrid": -2.94, "r²SCAN+rVV10": -2.89, "rev-vdW-DF2": -3.59, "r²SCAN+rVV10 with spin–orbit coupling": -2.89}, "above_the_valence_band_eV": {"HSE06": 2.35, "screened hybrid": 2.58, "r²SCAN+rVV10": 2.1, "rev-vdW-DF2": 1.12, "r²SCAN+rVV10 with spin–orbit coupling": 2.08}, "below_the_conduction_band_eV": {"HSE06": -0.44, "screened hybrid": 0.08, "r²SCAN+rVV10": -0.49, "rev-vdW-DF2": 0.07, "r²SCAN+rVV10 with spin–orbit coupling": -0.51}, "notes_on_the_results": {"caution": ["In HSE06 and the screened hybrid the perfect sheet's own level for trapped electrons is deeper than this one or within 0.2 eV of it, so in this step the defect holds them little better, if at all."]}}], "agreement_of_the_methods": "HSE06, r²SCAN+rVV10 and rev-vdW-DF2 agree on the sign of the formation energy from the elements, and span 0.47 eV, or 13% of the largest. HSE06, screened hybrid, r²SCAN+rVV10 and rev-vdW-DF2 agree on its charge at mid-gap, though a level lies close to there. From the vacuum, the 4 functionals' (+1/0) levels span 0.28 eV, or 15% of HSE06's gap. From the vacuum, the 4 functionals' (0/-1) levels span 0.05 eV, or 3% of HSE06's gap. From the vacuum, the 4 functionals' (-1/-2) levels span 0.82 eV, or 43% of HSE06's gap.", "states": [{"charge": 1, "method": "HSE06", "net_spin_μB": 0, "structure": "One Ge lies 0.88 Å inwards and 1.23 Å sideways from a site of Se, with 1 B at 2.06 Å, 2 Se at 2.51 and 2.55 Å and 2 Ge at 2.79 and 2.84 Å. From it, that site's other neighbours are 2 Ge at 3.45 and 3.54 Å. One Se lies 0.53 Å outwards and 1.08 Å sideways from a site of Se, with 1 B at 2.03 Å and 2 Ge at 2.57 and 2.66 Å. From it, that site's other neighbours are 1 Ge at 3.47 Å. One B lies 1.14 Å inwards and 0.85 Å sideways from a site of Se, with 1 Se at 2.03 Å and 3 Ge at 2.06 (×2) and 2.11 Å. A site of Ge is empty, and around it Se–Se is 3.73 Å, against 3.80 Å in the perfect sheet. Of the host's atoms, these have drawn together: Ge–Ge from 3.94 to 2.66 Å, Ge–Se from 3.45 to 2.48 Å and Ge–Se from 3.45 to 2.76 Å. Of the host's atoms, these have drawn apart: Ge–Se from 2.57 to 3.90 Å. The sheet bends by 0.6 Å across the cell.", "Bader_charges_e": ["Ge +0.47", "Se -0.62", "B -0.11"], "one_electron_levels_in_the_gap_eV": {"HSE06": ["1.56: empty, 61% on Ge, 37% on Se"], "r²SCAN+rVV10 with spin–orbit coupling": ["0.52 (×2): empty", "1.50 (×2): empty"]}, "charge_correction_eV": 0.55, "nearest_atoms": ["Ge -0.44 -1.68 0.17", "Se 0.62 1.01 -2.00", "B -0.27 0.32 -0.31", "Ge 1.46 1.30 0.42", "Ge -2.04 1.36 -0.09", "Ge 2.73 3.39 -0.62", "Se -2.38 -2.75 -1.09", "Se 1.35 -2.93 -1.09", "Ge -0.50 3.42 -1.99", "Ge 1.31 -3.46 1.42", "Ge -2.38 -3.36 1.39", "Se -0.97 3.50 0.54", "Se -3.90 0.21 0.94", "Ge 3.27 -1.26 -1.38", "Se -2.73 2.16 -2.25", "Se 4.85 2.02 -0.94", "Ge -4.23 -1.01 -1.35", "Se -0.58 -5.16 1.28", "Se 3.11 -0.48 1.03"], "next_states_found": [{"higher_by_eV": {"HSE06": 0.13}, "net_spin_μB": 0, "structure": "One Ge lies 1.15 Å inwards and 1.14 Å sideways from a site of Ge, with 1 B at 2.10 Å, 2 Se at 2.41 and 2.56 Å and 1 Ge at 2.64 Å. One Se lies 0.61 Å outwards and 1.12 Å sideways from a site of Se, with 1 B at 2.04 Å and 2 Ge at 2.55 and 2.64 Å. From it, that site's other neighbours are 1 Ge at 3.50 Å. One Ge lies 1.05 Å inwards and 0.57 Å sideways from a site of Ge, with 1 B at 2.08 Å and 3 Se at 2.42 (×2) and 2.48 Å. One B lies 1.28 Å inwards and 0.73 Å sideways from a site of Se, with 1 Se at 2.04 Å and 3 Ge at 2.08 and 2.10 (×2) Å. Of the host's atoms, these have drawn together: Ge–Ge from 3.94 to 2.66 Å. Of the host's atoms, these have drawn apart: Ge–Se from 2.52 to 3.94 Å and Ge–Se from 2.57 to 3.99 Å. The sheet bends by 0.6 Å across the cell."}, {"higher_by_eV": {"HSE06": 0.46}, "net_spin_μB": 2, "structure": "One Ge lies 1.39 Å inwards and 0.64 Å sideways from a site of Ge, with 1 B at 2.06 Å, 2 Se at 2.47 Å and 1 Ge at 2.84 Å. One Se lies 0.40 Å outwards and 1.19 Å sideways from a site of Se, with 1 B at 2.02 Å and 2 Ge at 2.56 and 2.67 Å. From it, that site's other neighbours are 1 Ge at 3.43 Å. One B lies 0.97 Å inwards and 0.89 Å sideways from a site of Se, with 1 Se at 2.02 Å and 3 Ge at 2.06 and 2.10 (×2) Å. Of the host's atoms, these have drawn together: Ge–Ge from 3.94 to 2.67 Å. The sheet bends by 0.5 Å across the cell."}]}, {"charge": 0, "method": "HSE06", "net_spin_μB": 1, "structure": "One Ge lies 0.78 Å inwards and 1.21 Å sideways from a site of Se, with 1 B at 2.07 Å, 2 Se at 2.53 and 2.55 Å and 2 Ge at 2.79 and 2.81 Å. From it, that site's other neighbours are 2 Ge at 3.47 and 3.53 Å. One Se lies 0.41 Å outwards and 1.24 Å sideways from a site of Se, with 1 B at 2.02 Å and 2 Ge at 2.56 and 2.65 Å. From it, that site's other neighbours are 1 Ge at 3.44 Å. One B lies 0.98 Å inwards and 0.84 Å sideways from a site of Se, with 1 Se at 2.02 Å and 3 Ge at 2.07 and 2.12 (×2) Å. A site of Ge is empty, and around it Se–Se is 3.66 Å, against 3.80 Å in the perfect sheet. Of the host's atoms, these have drawn together: Ge–Ge from 3.94 to 2.66 Å. The sheet bends by 0.5 Å across the cell.", "largest_moments_μB": ["Ge 0.41", "Se 0.09", "B 0.09", "Se 0.05"], "Bader_charges_e": ["Ge +0.47", "Se -0.64", "B -0.13"], "one_electron_levels_in_the_gap_eV": {"HSE06": ["0.14: up, filled, 51% on Se, 44% on Ge, 5% on B", "1.05: down, empty, 55% on Ge, 36% on Se, 10% on B"], "r²SCAN+rVV10 with spin–orbit coupling": ["0.12: filled", "0.66: empty", "1.56 (×2): empty"]}, "nearest_atoms": ["Ge -0.46 -1.66 0.33", "Se 0.51 0.94 -1.81", "B -0.33 0.36 -0.07", "Ge 1.46 1.29 0.54", "Ge 2.78 3.26 -0.66", "Ge -2.15 1.37 0.33", "Se -2.32 -2.77 -1.02", "Ge -0.44 3.40 -1.97", "Se 1.34 -2.86 -0.98", "Ge 1.32 -3.47 1.50", "Ge -2.37 -3.40 1.44", "Se -0.50 3.95 0.53", "Se -2.66 2.14 -1.93", "Ge 3.27 -1.20 -1.27", "Se -4.07 -0.14 0.94", "Se 4.93 1.90 -0.95", "Se -0.55 -5.19 1.33", "Ge -4.22 -1.10 -1.39", "Se 3.15 -0.48 1.15"]}, {"charge": -1, "method": "HSE06", "net_spin_μB": 0, "structure": "One Ge lies 0.82 Å inwards and 1.18 Å sideways from a site of Se, with 1 B at 2.05 Å, 2 Se at 2.55 Å and 2 Ge at 2.76 Å. From it, that site's other neighbours are 2 Ge at 3.48 and 3.54 Å. One Se lies 0.36 Å outwards and 1.25 Å sideways from a site of Se, with 1 B at 2.04 Å and 2 Ge at 2.54 and 2.62 Å. From it, that site's other neighbours are 1 Ge at 3.41 Å. One B lies 0.95 Å inwards and 0.86 Å sideways from a site of Se, with 1 Se at 2.04 Å and 3 Ge at 2.05, 2.12 and 2.17 Å. A site of Ge is empty, and around it Se–Se is 3.63 Å, against 3.80 Å in the perfect sheet. Of the host's atoms, these have drawn together: Ge–Ge from 3.94 to 2.65 Å. The sheet bends by 0.3 Å across the cell.", "Bader_charges_e": ["Ge +0.42", "Se -0.67", "B -0.18"], "one_electron_levels_in_the_gap_eV": {"HSE06": ["0.23: filled, 48% on Ge, 42% on Se, 10% on B"], "r²SCAN+rVV10 with spin–orbit coupling": ["0.25 (×2): filled"]}, "charge_correction_eV": 0.57, "nearest_atoms": ["Ge -0.44 -1.64 0.33", "Se 0.49 0.95 -1.71", "B -0.38 0.38 0.05", "Ge 1.47 1.25 0.62", "Ge 2.80 3.20 -0.59", "Ge -2.12 1.42 0.82", "Se -2.27 -2.76 -1.05", "Ge -0.55 3.35 -1.83", "Se 1.36 -2.87 -1.00", "Ge -2.30 -3.37 1.41", "Ge 1.31 -3.46 1.47", "Se -2.67 2.03 -1.57", "Se -0.43 3.97 0.67", "Ge 3.29 -1.21 -1.25", "Se 4.98 1.86 -0.88", "Se -4.14 -0.40 1.05", "Se -0.53 -5.21 1.31", "Ge -4.23 -1.12 -1.31", "Se 3.19 -0.55 1.18"], "next_states_found": [{"higher_by_eV": {"HSE06": 0.39}, "net_spin_μB": 0, "structure": "One Ge lies 0.23 Å inwards and 1.22 Å sideways from a site of Ge, with 1 B at 2.21 Å, 2 Se at 2.44 and 2.63 Å and 1 Ge at 2.85 Å. From it, that site's other neighbours are 1 Se at 3.90 Å. One B lies 0.50 Å inwards and 0.06 Å sideways from a site of Se, with 4 Ge at 2.07, 2.17 and 2.21 (×2) Å. Around a taken site of Se, Ge–Ge has closed from 3.80 to 3.29 Å. Those two sites are 3.45 Å apart. The sheet bends by 0.3 Å across the cell."}]}, {"charge": -2, "method": "HSE06", "net_spin_μB": 1, "structure": "One Ge lies 0.18 Å inwards and 1.13 Å sideways from a site of Ge, with 1 B at 2.15 Å and 2 Se at 2.53 and 2.72 Å. From it, that site's other neighbours are 1 Se at 3.84 Å. One B lies 0.42 Å inwards and 0.20 Å sideways from a site of Se, with 4 Ge at 2.08, 2.15 (×2) and 2.19 Å. Around a taken site of Se, Ge–Ge has closed from 3.80 to 3.18 Å. Those two sites are 3.44 Å apart. The sheet bends by 0.2 Å across the cell.", "largest_moments_μB": ["B 0.24", "Ge 0.20", "Ge 0.13", "Se 0.12"], "Bader_charges_e": ["Ge +0.59", "B -0.81"], "one_electron_levels_in_the_gap_eV": {"HSE06": ["0.05: up, filled, 53% on Ge, 31% on Se, 17% on B", "0.20: up, filled, 47% on Se, 44% on Ge, 8% on B", "0.75: up, filled, 44% on Ge, 35% on Se, 21% on B", "0.13: down, filled, 53% on Ge, 29% on Se, 17% on B", "0.26: down, filled, 47% on Ge, 43% on Se, 10% on B", "1.66: down, empty, 50% on Ge, 31% on Se, 19% on B"], "r²SCAN+rVV10 with spin–orbit coupling": ["0.11: filled", "0.16: filled", "0.24: filled", "0.29: filled", "0.77: filled", "1.35: empty"]}, "charge_correction_eV": 2.35, "nearest_atoms": ["Ge 0.18 -0.28 0.96", "B -1.02 1.48 0.60", "Ge -2.61 2.75 1.28", "Ge 0.56 2.91 1.10", "Ge -1.11 0.99 -1.41", "Se -1.11 -2.67 1.03", "Se 0.88 -0.69 -1.43", "Se 2.79 -3.09 1.18", "Se 2.75 1.48 0.98", "Ge -3.03 -1.06 0.95", "Se -2.92 3.86 -1.06", "Se 0.84 3.92 -1.26", "Se -3.08 -0.75 -1.54", "Ge 4.60 -1.38 1.18", "Ge 2.80 0.98 -1.47", "Se -4.88 1.45 0.96", "Ge 2.73 -3.45 -1.24"], "next_states_found": [{"higher_by_eV": {"HSE06": 0.15}, "net_spin_μB": 1, "structure": "One Ge lies 1.49 Å inwards and 0.54 Å sideways from a site of Ge, with 1 B at 2.03 Å, 2 Se at 2.54 and 2.59 Å and 2 Ge at 2.72 and 2.81 Å. One Se lies 0.62 Å outwards and 1.21 Å sideways from a site of Se, with 1 B at 2.03 Å and 1 Ge at 2.48 Å. From it, that site's other neighbours are 1 Ge at 3.07 Å. One Ge lies 0.67 Å inwards and 0.85 Å sideways from a site of Ge, with 2 Se at 2.60 Å and 1 Ge at 2.64 Å. One B lies 1.13 Å inwards and 0.96 Å sideways from a site of Se, with 1 Se at 2.03 Å and 3 Ge at 2.03, 2.14 and 2.18 Å. The sheet bends by 0.5 Å across the cell."}]}], "lowest_neutral_shapes_of_the_search": [{"method": "r²SCAN+rVV10, roughly, in the small cell", "above_the_lowest_eV": 0.0, "net_spin_μB": 1, "structure": "One Ge lies 0.77 Å inwards and 1.22 Å sideways from a site of Se, with 1 B at 2.06 Å, 2 Se at 2.53 and 2.55 Å and 2 Ge at 2.74 and 2.79 Å. From it, that site's other neighbours are 2 Ge at 3.47 and 3.53 Å. One Se lies 0.36 Å outwards and 1.22 Å sideways from a site of Se, with 1 B at 2.01 Å and 2 Ge at 2.55 and 2.70 Å. From it, that site's other neighbours are 1 Ge at 3.38 Å. One B lies 0.94 Å inwards and 0.84 Å sideways from a site of Se, with 1 Se at 2.01 Å and 3 Ge at 2.06 and 2.12 (×2) Å. A site of Ge is empty, and around it Se–Se is 3.64 Å, against 3.77 Å in the perfect sheet. Of the host's atoms, these have drawn together: Ge–Ge from 3.95 to 2.66 Å. The sheet bends by 0.4 Å across the cell."}, {"method": "r²SCAN+rVV10, roughly, in the small cell", "above_the_lowest_eV": 0.37, "net_spin_μB": 1, "structure": "One B lies 0.54 Å inwards and 0.46 Å sideways from a site of Se, with 3 Ge at 2.04, 2.09 and 2.11 Å."}], "the_same_neutral_atoms_as_another_defect": {"lower_by_eV": {"HSE06": 0.17, "r²SCAN+rVV10": 0.21}, "method": "HSE06", "net_spin_μB": 1, "structure": "One Ge lies 0.28 Å inwards and 0.19 Å sideways from a site of Se, with 1 B at 2.04 Å and 2 Ge at 2.54 and 2.60 Å. One B lies 0.83 Å inwards and 0.84 Å sideways from a site of Ge, with 2 Se at 1.97 and 1.99 Å and 1 Ge at 2.04 Å. Those two sites are 2.57 Å apart. The sheet bends by 0.3 Å across the cell."}, "run_times": ["r²SCAN+rVV10 single point in our DFT code (48 atoms): 20 s on 4 vCPUs (AMD EPYC).", "r²SCAN+rVV10 rough relaxations of the search, up to eight in turn, in our DFT code, 20 runs (48 atoms): 95 to 1,633 s each on 4 vCPUs (AMD EPYC 9755).", "relaxations with a learned potential, and not DFT (48 atoms): 8 s on one shared H100.", "r²SCAN+rVV10 single point in our DFT code, 7 runs (100 atoms): 39 to 239 s each on 16 vCPUs (AMD EPYC, AMD EPYC 9755).", "r²SCAN+rVV10 relaxation in our DFT code, 15 runs (100 atoms): 209 to 644 s each on 16 vCPUs (AMD EPYC 9755, Intel Xeon Platinum 8488C).", "HSE06 single point in our DFT code (100 atoms): 10 s on one H200.", "HSE06 relaxation in our DFT code, 20 runs (100 atoms): 15 to 33 s each on one H100.", "r²SCAN+rVV10 search for a lower electronic state in our DFT code, 6 runs (100 atoms): 304 to 521 s each on 16 vCPUs (AMD EPYC 9755).", "HSE06 search for a lower electronic state in our DFT code, 6 runs (100 atoms): 32 to 45 s each on one H100.", "screened hybrid single point in our DFT code (100 atoms): 30 s on one H200.", "screened hybrid single point with a search for a lower electronic state in our DFT code, 5 runs (100 atoms): 49 to 121 s each on one H100.", "rev-vdW-DF2 single point in our DFT code (100 atoms): 35 s on 16 vCPUs (AMD EPYC).", "rev-vdW-DF2 relaxation with a search for a lower electronic state in our DFT code, 5 runs (100 atoms): 160 to 452 s each on 16 vCPUs (AMD EPYC 9755).", "r²SCAN+rVV10 spin–orbit single point in our DFT code (100 atoms): 13 s on one H200.", "r²SCAN+rVV10 spin–orbit single point with a search for a lower electronic state in our DFT code, 5 runs (100 atoms): 12 to 37 s each on one H100."]}